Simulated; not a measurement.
{"formula": "MgNiPd2", "space_group": "P4/mmm", "property": "altermagnetism and spin splitting", "method": {"name": "r²SCAN", "program": "dft", "known_error": "Its classing of a given order agreed with a second analysis for all 137 antiferromagnets in our tests, so it is as sure as the calculated order and structure."}, "notes": ["The remaining notes are on the crystal's structure and ground state.", "r²SCAN can give a metal moments that are too large, or that the real one lacks, and can choose the wrong order."], "structure": {"cell": {"a": 4.286, "c": 3.053}, "sites": [["Mg", "1a", 0, 0, 0], ["Ni", "1c", 0.5, 0.5, 0], ["Pd", "2e", 0, 0.5, 0.5]], "relaxed_in": "r²SCAN", "starting_structure": "a calculated one from the Alexandria database"}, "values": {"is_altermagnet": false, "largest_spin_moment_within_a_sphere_μB": 0.85}, "ground_state": {"method": "r²SCAN", "program": "dft", "energy_above_hull_meV_per_atom": 94, "magnetic_order": "antiferromagnetic"}, "notes_on_the_results": {"notes": ["In the calculated order, spins are parallel out to 3.05 Å, and opposed in all of the Ni–Ni pairs at 4.29 Å and in all at 5.26 Å. The real crystal's pattern can be another.", "It isn't an altermagnet, since a translation takes one spin's atoms to the other's, which makes the two spins' bands the same at every k-point. None of the orders that were searched is one."]}}